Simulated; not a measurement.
{"property": "adsorption energy", "adsorbate": "MeCN", "adsorbate_name": "acetonitrile", "adsorbate_formula": "C2H3N", "surface": "α-cristobalite SiO₂(101) with 4.9 single silanols per nm²", "series": ["Adsorption of MeCN on the metals, nitrides and oxides that meet in selective deposition, changing the surface"], "definition": "The energy of the slab with one adsorbate, less those of the relaxed clean slab and the free adsorbate, so that a negative one means binding. It has no zero-point, thermal or spin–orbit term.", "method": "Plane-wave PAW DFT, with a dipole correction and Gaussian smearing of 0.01 eV, extrapolated to none. r²SCAN+rVV10 relaxed the slabs at a cutoff of 570 eV with the Γ point. rev-vdW-DF2, RPBE-D3, HSE06-D3 and ωB97M-V are self-consistent single points on those structures, at 510 eV (570 for ωB97M-V). D3 is the dftd3 library's, with zero damping for RPBE and Becke–Johnson damping for HSE06. The free adsorbate is in a box, at Γ. The DFT code's cutoffs are the middle of a smooth edge, and its single points have its search for lower electronic states. The slab's runs have no spin, and that with the adsorbate was tested for a magnetic state.", "slab": "The slab was cut from the bulk crystal, with two sheets of tetrahedra. Its lowest layers are held at the bulk's places, and their cut bonds are capped with H. Its top was annealed with the learned potential PET-MAD-S 1.6, and r²SCAN+rVV10 then chose among several forms. Its cell has 64 O, 32 Si and 16 H, and one adsorbate on one side, which is 0.61 per nm².", "search": "The learned potential PET-MAD with D3 proposed poses from 80 starts and 48 further moves. DFT took a few steps in 10 trials, and went on to relax 5. The search was for the whole molecule, and didn't look for its reactions, whose products may lie much lower. Starts were put in contact, so a barrier may lie between the gas and a structure here.", "known_errors": "Against 14 measured energies of small molecules on hydroxylated silica, r²SCAN+rVV10 failed our check. It missed them by 0.51 eV on average (95% of their mean), mostly binding too strongly, and changes between like cases by 0.30 eV (326%). The other methods' errors in the energies were 83% in rev-vdW-DF2, 78% in RPBE-D3, 101% in HSE06-D3 and 93% in ωB97M-V. All but one of those cases set a powder against the best site of a small patch of glass, which has deep hollows and strained Si. They leave out additions across a Si–O bond, by a rule made after the first results. On quartz, the one crystal, r²SCAN+rVV10's error was 5%. In 76 adsorptions of molecules on silicon and, less often, its oxide and nitride, mostly weak ones, the mean differences from our values corrected to CCSD(T) were 8% (0.05 eV) for r²SCAN+rVV10, 10% for rev-vdW-DF2, 12% for ωB97M-V, 15% for RPBE-D3 and 17% for HSE06-D3. In 70 random cases, two searches that were at least as thorough as this one differed by over 0.05 eV in five (by up to 1.2 eV, or about 50%), and in a sixth only one of them found a minimum with the molecule whole. So a lower structure is missed in a few per cent or more. In 25 cases, 1.3 to 2 times the area moved the energy by 0.02 eV on average (1%), and 0.19 at most. In 27 cases on nine crystalline faces, a slab half as thick again moved it by 0.01 eV on average (1%) and 0.08 at most, but on rutile TiO₂(110) the thickness moved it by up to 0.3 eV (12%).", "adsorption_energy_eV": {"r²SCAN+rVV10": -0.7, "rev-vdW-DF2": -0.64, "RPBE-D3": -0.59, "HSE06-D3": -0.72, "ωB97M-V": -0.68}, "agreement": "The 5 functionals agree on the sign. They span 0.13 eV, or 19% of r²SCAN+rVV10's value.", "log10_of_the_desorption_rate_per_s": {"about": "Only an estimate, which takes the binding energy for the barrier. Its prefactor of 1e16 per second is assumed, and could be off by two or three powers of ten. Each 0.1 eV of error in the energy is about another, and r²SCAN+rVV10 mostly binds too strongly, so the true rate is probably higher, and may lie outside the range. A reaction may come first.", "150 °C": {"r²SCAN+rVV10": 8, "range_over_the_functionals": [7, 9]}, "300 °C": {"r²SCAN+rVV10": 10, "range_over_the_functionals": [10, 11]}}, "in_r²SCAN+rVV10": {"geometry": {"about": "A bond here is a distance within 0.4 Å of the sum of two covalent radii, or 0.3 Å with H.", "binding": "No atom of it is within bonding distance of the surface. It accepts 1 hydrogen bond.", "hydrogen_bonds_ang": [{"surface O–H···N": 1.81}], "height_of_its_lowest_N_over_the_outermost_O_ang": 1.12, "its_most_changed_bonds_free_and_adsorbed_ang": {"C–C": [[1.448, 1.443]], "C–H": [[1.09, 1.091], [1.09, 1.091], [1.09, 1.09]], "C–N": [[1.152, 1.151]]}, "largest_move_in_the_slab_but_for_H_ang": {"O": 0.36}, "shortest_distance_to_its_periodic_images_ang": 9.88}, "parts_of_the_energy_eV": {"straining_the_slab": 0.17, "straining_the_adsorbate": 0.0, "joining_the_two_in_those_shapes": -0.87}, "rVV10's_term_within_the_whole_eV": -0.17, "bader_charges_e": {"net_on_the_adsorbate's_atoms": 0.03, "at_its_closest_bonds_before_and_after": {"surface H (which had bonds to 1 O)": [0.62, 0.66], "adsorbate N (which had bonds to 1 C)": [-1.26, -1.34]}}, "dipole_of_the_free_adsorbate_debye": 4.12, "shift_of_the_vacuum_level_on_adsorption_eV": -0.26, "vibrations": {"about": "Harmonic and unscaled. The slab is fixed. Modes against the surface are rough, and those under 100 cm⁻¹ aren't listed.", "free_per_cm": [3125, 3123, 3046, 2342, 1467, 1466, 1396, 1050, 1050, 937, 379, 379], "adsorbed_per_cm": [3125, 3116, 3037, 2348, 1456, 1451, 1391, 1048, 1043, 945, 403, 396, 145, 127, 105], "change_of_zero_point_energy_on_adsorption_eV": 0.04}, "other_relaxed_structures": [{"binding": "No atom of it is within bonding distance of the surface. It accepts 2 hydrogen bonds.", "energy_from_the_same_zero_eV": -0.67}, {"binding": "It has become C2H4NO (with OH from the slab, bonded to the surface's Si). Within the slab 1 Si–O bond opened.", "energy_from_the_same_zero_eV": -0.43}], "structure": {"about": "In Å, from the slab's nearest atom, with z along the outward normal.", "cell_ang": [[12.857, 0.0, 0.0], [-2.052, 12.692, 0.0], [0.0, 0.0, 29.0]], "adsorbate": ["C -4.15 0.28 1.11", "C -2.71 0.22 0.99", "N -1.57 0.17 0.88", "H -4.55 -0.73 1.23", "H -4.43 0.88 1.98", "H -4.58 0.73 0.22"], "nearest_atoms_of_the_slab": ["H 0.00 0.00 0.00", "O -4.98 -2.95 -0.25", "O 0.76 0.04 -0.62", "O -4.61 2.12 -2.30", "O -3.43 -1.24 -1.62", "O -2.82 3.10 -0.59", "H -1.91 3.06 -0.26", "Si -3.06 2.47 -2.08", "Si -4.70 -2.24 -1.70", "O -2.24 1.09 -2.23", "O -7.12 1.98 -1.60", "O -6.01 -1.37 -2.04", "H -4.74 -3.88 -0.17", "H 0.79 2.53 -0.09", "O -0.92 -1.12 -2.41", "Si -2.38 -0.48 -2.59", "Si -6.08 2.74 -2.56", "Si 0.60 -0.69 -2.06"]}}, "orbital_levels_from_the_vacuum_eV": {"about": "A thin slab's edges differ from a thick crystal's, and may be those of either face. An empty level within 1.2 eV of the vacuum is left out.", "r²SCAN+rVV10": {"clean_slab_over_the_whole_zone": {"highest_filled": -8.31, "lowest_empty": -1.59}, "free_adsorbate": {"highest_filled": -8.33}, "with_the_adsorbate_on_the_mesh": {"highest_filled": -7.94, "lowest_empty": -1.33, "shares_of_those_on_the_adsorbate": [0.0, 0.06]}}, "HSE06": {"clean_slab_over_the_whole_zone": {"highest_filled": -9.17, "lowest_empty": -1.4}, "free_adsorbate": {"highest_filled": -9.06}, "with_the_adsorbate_on_the_mesh": {"highest_filled": -8.85, "shares_of_those_on_the_adsorbate": [0.0]}}}, "runs_below": "They are those on the slab with its adsorbate, and any that ran out of memory. The references' had like inputs, and are left out with their warnings. The first steps were stopped after six on purpose, which the DFT code can call a failure.", "run_times": ["search for poses with the learned potential PET-MAD-S 1.6.0 and D3 (118 atoms): 2,209 s on 16 vCPUs (AMD EPYC).", "r²SCAN+rVV10 first steps from several poses in the DFT code, 3 runs (118 atoms): 192 to 452 s each on 8 vCPUs (AMD EPYC).", "r²SCAN+rVV10 relaxation, 5 runs (118 atoms): 43 to 410 s each on 8 vCPUs (AMD EPYC, Intel Xeon).", "r²SCAN+rVV10 forces at displaced structures, for vibrations, in the DFT code (118 atoms): 967 s on 8 vCPUs (AMD EPYC).", "r²SCAN+rVV10 single point, 3 runs (118 atoms): 91 to 167 s each on 8 vCPUs (AMD EPYC).", "rev-vdW-DF2 and RPBE single points (118 atoms): 48 s on 8 vCPUs (AMD EPYC).", "HSE06 single point (118 atoms): 12 s on one H200.", "ωB97M-V single point (118 atoms): 18 s on one H200."]}